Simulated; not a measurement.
{"formula": "LiCa2SiN3", "space_group": "P2_1/c", "property": "effective masses", "method": {"name": "r²SCAN without spin–orbit coupling or phonons, as the bare bands' conductivity masses, averaged over each edge's carriers at 300 K", "program": "The DFT code and BoltzTraP2 26.3.1", "known_error": "We have no test on bands as narrow as its holes', whose masses depend strongly on the functional, and whose real carriers often hop as small polarons, while in our tests the electrons' masses of 12 semiconductors were 8% off HSE06's."}, "notes": ["A carrier's mass is the harmonic mean over directions.", "The distance to the next band is the least at one k-point, among the states within 0.1 eV of the edge.", "Coordinates of k are in the reciprocal axes of the conventional cell.", "The remaining notes are on the crystal's structure and ground state.", "The gap in r²SCAN is typically 20 to 30% too narrow, by our tests."], "caution": "Some of these results are doubtful; see the notes after them.", "structure": {"cell": {"a": 6.214, "b": 5.935, "c": 9.608, "beta": 95.21}, "sites": [["Li", "4e", 0.1698, 0.1365, 0.0861], ["Ca", "4e", 0.0863, 0.6913, 0.169], ["Ca", "4e", 0.4457, 0.1313, 0.8413], ["Si", "4e", 0.3469, 0.5989, 0.9246], ["N", "4e", 0.2362, 0.0254, 0.275], ["N", "4e", 0.2382, 0.6374, 0.4512], ["N", "4e", 0.3562, 0.069, 0.5797]], "relaxed_in": "r²SCAN", "starting_structure": "a calculated one from the Materials Cloud three-dimensional crystals database, as copied in the data set Massive Atomic Diversity"}, "values": {"electron_mass_mₑ": 1.9, "electron_masses_by_direction_mₑ": {"at 12° from [10−1]": 1.2, "along b": 1.7, "at 13° from [101]": 5.9}, "electron_density_of_states_mass_mₑ": 3.2, "effective_density_of_conduction_states_at_300_K_per_cm3": 1.4e+20, "conduction_bottom_at": "near k = (0.31, 0, −0.31)", "distance_to_the_next_conduction_band_eV": 0.14, "hole_mass_mₑ": 4.6, "hole_masses_by_direction_mₑ": {"at 9° from [101]": 2.6, "along b": 5.5, "at 21° from a": 10}, "hole_density_of_states_mass_mₑ": 9.3, "effective_density_of_valence_states_at_300_K_per_cm3": 7.1e+20, "valence_top_at": "near k = (0, 0.35, 0)", "distance_to_the_next_valence_band_eV": 0.0}, "ground_state": {"method": "r²SCAN", "program": "dft", "energy_above_hull_meV_per_atom": 49, "magnetic_order": "none"}, "notes_on_the_results": {"notes": ["HSE06 puts the conduction bottom at Γ, so the electrons' masses may differ from these."]}, "run_times": {"this_property": ["r²SCAN single point with band energies, 6 runs (28 atoms, 24 k-points): from 9 s (bands at 48 k-points) to 28 s (bands at 320 k-points) on 16 vCPUs (AMD EPYC), summing to 2.2 min.", "r²SCAN single point with band energies (28 atoms, 24 k-points, bands at 2 k-points): 14 s on 4 vCPUs (AMD EPYC).", "BoltzTraP2, band interpolation and Boltzmann transport (28 atoms, 9 bands, 680 irreducible k-points): 24 s on 4 vCPUs (AMD EPYC).", "Together these used 37 vCPU-minutes."]}}